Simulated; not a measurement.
{"formula": "TiGeF6", "space_group": "Fm-3m", "property": "effective masses", "method": {"name": "r²SCAN+U without spin–orbit coupling or phonons, as the bare bands' conductivity masses, averaged over each edge's carriers at 300 K", "program": "The DFT code and BoltzTraP2 26.3.1", "known_error": "We have no test on bands as narrow as its electrons', whose masses depend strongly on the functional and the U, and whose real carriers often hop as small polarons."}, "notes": ["The distance to the next band is the least at one k-point, among the states within 0.1 eV of the edge.", "The remaining notes are on the crystal's structure and ground state.", "In our tests on five chlorides and bromides, the gap in r²SCAN with a U was up to 1.5 eV too narrow. We have tested no fluoride, whose gap may be several eV too narrow."], "structure": {"cell": {"a": 8.2}, "sites": [["Ti", "4a", 0, 0, 0], ["Ge", "4b", 0.5, 0.5, 0.5], ["F", "24e", 0.229, 0, 0]], "relaxed_in": "r²SCAN+U (U = 1.4 eV on Ti)", "starting_structure": "a calculated one from the Alexandria database"}, "values": {"electron_mass_mₑ": 21, "electron_density_of_states_mass_mₑ": 28, "effective_density_of_conduction_states_at_300_K_per_cm3": 3.7e+21, "conduction_bottom_at": "L", "distance_to_the_next_conduction_band_eV": 0.0, "hole_mass_mₑ": 0.68, "hole_density_of_states_mass_mₑ": 1.7, "effective_density_of_valence_states_at_300_K_per_cm3": 5.6e+19, "valence_top_at": "L", "distance_to_the_next_valence_band_eV": 2.49}, "ground_state": {"method": "r²SCAN+U", "program": "dft", "energy_above_hull_meV_per_atom": 61, "magnetic_order": "none"}, "run_times": {"this_property": ["r²SCAN+U single point with band energies, 3 runs (8 atoms, 7×7×7 k-mesh): from 6 s (bands at 20 k-points) to 11 s (bands at 91 k-points) on 4 vCPUs (AMD EPYC), summing to 27 s.", "r²SCAN+U single point with band energies, 2 runs (8 atoms, 7×7×7 k-mesh, bands at 320 k-points): 8 to 9 s each on 16 vCPUs (AMD EPYC).", "BoltzTraP2, band interpolation and Boltzmann transport (8 atoms, 4 bands, 175 irreducible k-points): 4 s on 4 vCPUs (AMD EPYC).", "Together these used 6.6 vCPU-minutes."]}}